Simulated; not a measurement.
{"formula": "Ca2CuO2Cl", "space_group": "R-3m", "property": "refractive index and optical absorption", "method": {"name": "r²SCAN by independent particles, moved to HSE06's gap, without excitons, local fields, phonons or spin–orbit coupling", "program": "dft", "known_error": "In our tests on 54 crystals with direct gaps over 1.2 eV, it missed the refractive index measured below the gap by 3% on average, while Abbe numbers were about a quarter too high, and absorption near the edge was often only half the measured."}, "notes": ["Coordinates of k are in the reciprocal axes of the conventional cell.", "The remaining notes are on the crystal's structure and ground state.", "r²SCAN binds monovalent Cu in oxides too weakly against divalent Cu and the metal, by about 0.1 eV for each Cu atom in our test against measurement. So it makes Cu₂O unstable against CuO and Cu, though the real one is stable.", "r²SCAN puts Cu's and Ag's filled d levels too high, so such a compound's gap is typically 0.8 to 1.5 eV too narrow, and can close."], "structure": {"cell": {"a": 3.73, "c": 26.934}, "sites": [["Ca", "6c", 0, 0, 0.2427], ["Cu", "3a", 0, 0, 0], ["O", "6c", 0, 0, 0.0669], ["Cl", "3b", 0, 0, 0.5]], "relaxed_in": "r²SCAN", "starting_structure": "a calculated one, made by putting other elements into a structure from the Materials Project or the Crystallography Open Database and relaxing it with the learned potential PET-OMat"}, "values": {"refractive_index_at_long_wavelengths": 1.87, "electronic_permittivity": 3.51, "refractive_index_at_589_nm": 1.93, "refractive_index_at_589_nm_by_polarisation": {"across c": 1.97, "along c": 1.85}, "birefringence_at_long_wavelengths": 0.088, "birefringence_at_589_nm": 0.114, "abbe_number": 20, "onset_of_direct_absorption_at_1_per_μm_eV": 4.31, "onset_above_band_gap_eV": 0.09, "onset_of_direct_absorption_at_10_per_μm_eV": 4.37, "direct_absorption_at_589_nm_per_μm": 0, "efficiency_of_an_ideal_solar_cell_0.5_μm_thick_by_direct_absorption_percent": 0.0}, "ground_state": {"method": "r²SCAN", "program": "dft", "energy_above_hull_meV_per_atom": 2, "magnetic_order": "none"}, "notes_on_the_results": {"notes": ["Every transition is moved up by 1.11 eV, which makes the least direct gap 4.28 eV, as in HSE06. The band gap in HSE06 is 4.21 eV, and without phonons nothing is absorbed between the two.", "The transition across r²SCAN's least direct gap, at the zone-boundary point k = (0.5, 0, 0.5), is weak: its Kane energy 2|p|²/m is 0.02 eV, as a mean over polarisations (0.04 across c and 0.00 along c). The first transition at that point whose mean Kane energy is 1 eV or more lies 0.05 eV higher. But absorption is strong just above that gap, so the transition across the least direct gap doesn't describe the edge.", "The polarisations' onsets lie close together: their spread, from where one reaches 1 per μm to where all do, is 0.03 eV.", "Up to 11 eV, the mean ε₂, smoothed by 0.1 eV, has peaks of 5.3 at 4.9 eV, 3.5 at 7.4 eV and 5.9 at 9.7 eV.", "The onsets share the error of HSE06's gap. In our tests on crystals other than halides to which it gave 4 to 6 eV, HSE06 missed 14 measured band gaps by 0.4 eV on average, nearly always too narrow, and 28 edges of absorption by as much, either way."]}, "run_times": {"this_property": ["HSE06 single point with band energies, 2 runs (6 atoms, 50 k-points): 8 s (bands at 1 k-point) and 10 s (bands at 2 k-points) on 16 vCPUs.", "r²SCAN single point with independent-particle optics (6 atoms, 200 k-points, 62 bands, k·p interpolation between the k-points): 43 s on 4 vCPUs (AMD EPYC).", "r²SCAN single point with independent-particle optics (6 atoms, 200 k-points, 1 k-point for the optics, 22 empty bands): 8 s on 4 vCPUs (AMD EPYC).", "Together these used 8.2 vCPU-minutes."]}}